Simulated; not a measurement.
{"formula": "BaGa4Se7", "space_group": "Pc", "property": "relaxed structure and ground state", "method": {"name": "RPBE", "program": "dft", "in_general": "The crystal is relaxed with density functional theory in a plane-wave PAW code, using RPBE, a GGA functional, with spin. DFT starts from a learned potential's guess (PET-MAD or PET-OMat) where that lies near the starting structure, and from the starting structure too where the guess goes far. A few collinear magnetic orders are tried wherever a moment survives, and the relaxation keeps the starting symmetry unless such an order lowers it. All this is at 0 K, for perfectly ordered crystals, without zero-point energy, spin–orbit coupling, a Hubbard U or long-range dispersion forces."}, "values": {"volume_Å3_per_atom": 29.69, "density_g_per_cm3": 4.52, "formation_energy_eV_per_atom": -0.846, "band_gap_eV": 1.5, "least_direct_gap_eV": 1.5, "magnetic_order": "none"}, "structure": {"cell": {"a": 7.884, "b": 6.822, "c": 15.413, "beta": 120.74}, "sites": [["Ba", "2a", 0, 0.1359, 0], ["Ga", "2a", 0.0747, 0.3689, 0.3223], ["Ga", "2a", 0.3327, 0.1124, 0.8292], ["Ga", "2a", 0.5479, 0.3604, 0.303], ["Ga", "2a", 0.5664, 0.4599, 0.0429], ["Se", "2a", 0.2363, 0.4387, 0.5013], ["Se", "2a", 0.2361, 0.4495, 0.7428], ["Se", "2a", 0.4489, 0.0391, 0.2251], ["Se", "2a", 0.5784, 0.1137, 0.0086], ["Se", "2a", 0.7388, 0.4704, 0.7333], ["Se", "2a", 0.7708, 0.3784, 0.4844], ["Se", "2a", 1.0117, -0.0204, 0.7872]], "relaxed_in": "RPBE", "starting_structure": "a measured one from the Crystallography Open Database", "before_relaxation": {"space_group": "Pc", "cell": {"a": 7.625, "b": 6.511, "c": 14.702, "beta": 121.24}, "sites": [["Ba", "2a", 0, 0.1465, 0], ["Ga", "2a", 0.0712, 0.3417, 0.3184], ["Ga", "2a", 0.3265, 0.1368, 0.8212], ["Ga", "2a", 0.5567, 0.3341, 0.3055], ["Ga", "2a", 0.5639, 0.4928, 0.0464], ["Se", "2a", 0.2354, 0.3901, 0.5042], ["Se", "2a", 0.2345, 0.4822, 0.7367], ["Se", "2a", 0.4666, 0.008, 0.2231], ["Se", "2a", 0.558, 0.1367, 0.0075], ["Se", "2a", 0.747, 0.4693, 0.7423], ["Se", "2a", 0.7815, 0.3494, 0.4932], ["Se", "2a", 0.9936, 0.0052, 0.7657]]}}, "measured": ["Measured at 93 K: a = 7.625 Å, b = 6.511 Å, c = 14.702 Å and β = 121.24° (Yao et al., Inorganic Chemistry, 2010; COD 4316718). The relaxed volume is 14.2% larger. In the measured cell, the relaxed fractional coordinates put the farthest atom 0.32 Å from its measured place."], "notes_on_the_results": {"notes": ["Relaxed BaGa₄Se₇: space group Pc, 24 atoms in the primitive cell, 29.69 Å³ per atom, 4.52 g/cm³", "Neighbours: Ba has 11 Se at 3.40 to 4.45 Å [1 more Se at 4.50 Å]. Ga1, Ga2, Ga3 and Ga4 have 4 Se at 2.42 to 2.57 Å [GaSe₄ tetrahedron, angles 97 to 126°]. Se1, Se3, Se4 and Se7 have 2 Ga at 2.42 to 2.45 Å (99 to 104° apart) and 1 Ba at 3.40 to 3.53 Å. Se2 has 3 Ga (2 at 2.50 and 1 at 2.57 Å). Se5 has 3 Ga (2 at 2.53 and 1 at 2.57 Å) and 1 Ba at 4.21 Å. Se6 has 2 Ga at 2.43 and 2.47 Å (103° apart) and 2 Ba at 3.72 and 3.90 Å. The shortest Ga–Ga distance is 3.70 Å.", "Formation energy: −0.846 eV per atom, from bcc Ba (space group Im-3m), α-Ga (space group Cmce) and trigonal Se (space group P3_121).", "Magnetism: no moments survive from a start with parallel spins.", "Band gap (RPBE): 1.50 eV, direct, at Γ."]}, "run_times": {"this_calculation": ["The learned potential PET-MAD, first guess at the structure, which DFT may not use (24 atoms): 13 s on 4 vCPUs (AMD EPYC).", "RPBE single point (24 atoms, 18 k-points, spin-polarised): 71 s on 4 vCPUs (Intel Xeon).", "RPBE single point (24 atoms, 60 k-points): 21 s on 16 vCPUs (AMD EPYC).", "RPBE relaxation (24 atoms, 18 k-points, 8 steps): 62 s on 16 vCPUs (Intel Xeon).", "RPBE single point with band energies (24 atoms, 18 k-points, bands at 42 k-points): 34 s on 16 vCPUs (AMD EPYC).", "RPBE single point with band energies (24 atoms, 18 k-points, bands at 5 k-points): 62 s on 4 vCPUs (Intel Xeon).", "Together these used 41 vCPU-minutes."]}}